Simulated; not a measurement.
{"formula": "Sc3RuPd2", "space_group": "P4/mmm", "property": "optical response and colour of a metal", "method": {"name": "r²SCAN", "program": "dft", "known_error": "In our tests on 21 metals, its reflectance near 633 nm missed the measured one by 4 percentage points in the median, but by 19 to 28 in copper, TiN and AuAl₂, and in an earlier test by 38 in VN."}, "notes": ["The spectrum is that of independent particles, without local fields or spin–orbit coupling. The free electrons' damping isn't calculated, but taken as 0.1 eV. The transitions between bands are smeared by 0.1 eV, and their lifetimes, which would smooth peaks and dips, are left out.", "A reflectance is a flat surface's at normal incidence, and the colour is that of its mirror reflection in daylight. They and ε are means over polarisations. The film is free-standing and has that mean ε, and the sunlight is AM1.5G. The sphere is far smaller than the wavelength, and a value for a range is a mean over photon energy. The dip is the lowest clear local minimum from 390 to 750 nm, and its place is only rough.", "The lowest plasmon is taken as the first energy at which ε₁ rises through zero with an ε₂ under 2, or under 5 if that zero is sharp. The strongest peak of energy loss can lie far higher. Over 8 eV ε₁ often grazes zero, so the plasmon can be many eV wide, and another zero could have counted. Its energy hasn't been tested against measurement."], "structure": {"cell": {"a": 3.262, "c": 9.744}, "sites": [["Sc", "1a", 0, 0, 0], ["Sc", "2g", 0, 0, 0.3434], ["Ru", "1d", 0.5, 0.5, 0.5], ["Pd", "2h", 0.5, 0.5, 0.1659]], "relaxed_in": "r²SCAN", "starting_structure": "a calculated one from the Alexandria database"}, "values": {"unscreened_plasma_energy_of_free_electrons_eV": 5.14, "least_unscreened_plasma_energy_over_polarisations_eV": 4.58, "polarisation_of_plasmon_and_onset": "along c", "lowest_plasmon_eV": 11.02, "interband_onset_eV": null, "reflectance_percent": {"450 nm": 38, "550 nm": 41, "633 nm": 53, "650 nm": 55}, "permittivity_at_633_nm": {"ε1": -3.3, "ε2": 12}, "dip_in_reflectance": {"wavelength_nm": 390, "reflectance_percent": 33}, "interband_ε2": {"0.5 eV": 54, "0.75 eV": 35, "1 eV": 25, "1.25 eV": 22, "1.5 eV": 14, "2 eV": 11, "3 eV": 8.4, "5 eV": 12}, "plasmonic_quality_−ε1/ε2_at_633_nm": 0.28, "colour_CIELAB": {"L*": 72, "a*": 6, "b*": 7, "C*": 9}, "sunlight_absorbed_by_an_opaque_piece_percent": 41, "daylight_through_a_10_nm_film_percent": 40, "width_of_hyperbolic_range_eV": 0.0, "absorption_of_a_small_sphere_in_water_um2_per_um3": {"400 to 700 nm": 22, "700 to 1350 nm": 6.2}, "mean_interband_ε2_from_800_to_2500_nm": 27}, "ground_state": {"method": "r²SCAN", "program": "dft", "energy_above_hull_meV_per_atom": 7, "magnetic_order": "none"}, "notes_on_the_results": {"notes": ["The free electrons' plasma energy is 5.14 eV (4.6 across c and 6.1 along c). The plasmon is given for light polarised along c, where the crystal conducts best. That polarisation's ε₁ first rises through zero at 2.23 eV, but with an ε₂ of 6.4 that is too damped to count as a plasmon. The lowest zero that is sharp, or has little loss, is the plasmon at 11.02 eV.", "Up to 8 eV, the mean ε₂ of the transitions between bands has a local peak of 15 at 4.2 eV. For light polarised along c, the ε₂ of the transitions between bands is already over 1 at 0.3 eV, the lowest energy that is looked at, so no onset is given. A clear window, in which it stays under 1 just above the plasmon, is looked for only where the plasmon lies under 5 eV.", "At 633 nm, depending on the polarisation, it reflects 53% across c and 51% along c, a contrast of 3 points by the unrounded values.", "Between 0.5 and 5 eV, a small sphere of it in water absorbs with its most prominent peak at 3.00 eV, where its cross-section for each volume is 24 μm² per μm³ and ε is 1.6 + 9.1i for the polarisation that absorbs most. By 5 eV that cross-section has risen further, to 44. The sphere's plasmon needs ε₁ near −3.5 and a small ε₂.", "From 4.29 eV to 4.59 eV, ε₁ is negative for one polarisation and positive for another. But to count as hyperbolic it has to be larger in size than ε₂ in both, and no such range is 0.05 eV wide. Within that stretch it comes nearest at 4.38 eV, where ε is 1.4 + 14i across c and −1.7 + 16i along c."]}, "run_times": {"this_property": ["r²SCAN single point with independent-particle optics (6 atoms, 588 k-points, 62 empty bands, k·p interpolation between the k-points): 20 min on 4 vCPUs (AMD EPYC)."]}}